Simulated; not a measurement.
{"material": "amorphous Nb₇₀Si₂₂Ta₈ oxide", "nominal_atomic_percent": {"Nb": 20.65, "O": 70.5, "Si": 6.49, "Ta": 2.36}, "how_its_cells_were_made": "The learned potential PET-MAD-S 1.6 cooled 6 melts of about 100 atoms (starting temperature 3400 to 4000 K) at 75 to 89 K/ps, with its pressure corrected to DFT's, to 45% of their starting temperature, and then to 300 K in a few ps. VASP, in r²SCAN+rVV10 without spin, then relaxed each glass's atoms and volume at 0 K. Springs kept the hot anions from pairing. So fast a quench leaves more disorder than a real glass has, and the composition may really crystallise or unmix.", "cell": "Number 1 of 6. One cell's values scatter about the glass's.", "atoms_in_the_cell": {"Nb": 20, "O": 69, "Si": 7, "Ta": 2}, "structure": {"method": "A learned potential's quench, last relaxed in r²SCAN+rVV10 by our DFT code.", "cubic_cell_side_angstrom": 11.33, "positions_angstrom": {"Nb": [[0.66, 9.31, 0.48], [9.77, 0.04, 1.22], [9.31, 8.11, 1.9], [7.93, 10.51, 7.95], [0.98, 8.45, 8.24], [4.61, 9.0, 7.53], [5.23, 1.04, 8.5], [7.2, 2.47, 6.0], [1.06, 2.16, 8.6], [2.88, 0.54, 11.26], [11.07, 5.89, 7.16], [10.96, 0.07, 6.22], [6.59, 3.64, 10.9], [3.59, 3.43, 7.23], [6.99, 10.66, 0.06], [4.48, 3.1, 2.19], [1.53, 4.32, 4.24], [9.86, 2.16, 3.32], [5.89, 11.26, 3.52], [6.72, 7.07, 11.29]], "O": [[10.01, 4.85, 8.38], [1.78, 3.79, 8.16], [4.37, 10.37, 4.03], [6.53, 9.4, 7.49], [1.19, 8.63, 10.17], [4.95, 6.79, 0.62], [4.44, 5.04, 7.74], [3.59, 7.82, 2.88], [3.33, 1.9, 8.38], [6.66, 11.19, 9.51], [8.44, 0.66, 0.03], [7.46, 5.16, 0.77], [7.5, 7.56, 1.58], [8.18, 7.12, 10.04], [8.53, 2.65, 4.76], [5.0, 1.67, 3.23], [6.05, 5.46, 9.92], [2.27, 10.33, 0.82], [6.44, 4.17, 5.42], [5.2, 2.4, 6.9], [6.34, 8.9, 10.96], [8.79, 9.23, 6.66], [2.59, 5.91, 1.24], [1.13, 7.96, 1.83], [4.48, 10.89, 7.55], [10.91, 9.96, 5.07], [6.33, 2.63, 1.03], [7.85, 5.38, 3.46], [9.53, 6.51, 6.13], [6.93, 0.84, 7.44], [10.17, 8.2, 11.31], [11.06, 10.83, 11.18], [5.71, 2.6, 9.61], [10.41, 7.72, 8.68], [5.42, 4.5, 3.05], [3.46, 5.85, 10.02], [1.72, 6.12, 3.68], [0.5, 4.8, 5.88], [6.54, 9.34, 3.54], [5.08, 7.47, 8.63], [0.33, 10.09, 7.65], [10.6, 9.68, 2.02], [4.28, 0.18, 10.16], [6.71, 0.76, 4.95], [1.26, 6.5, 8.1], [5.8, 6.69, 4.4], [8.74, 0.68, 2.85], [4.35, 8.39, 5.81], [8.76, 9.65, 9.49], [0.11, 3.55, 3.5], [2.86, 3.64, 2.99], [9.36, 0.32, 7.12], [1.05, 1.2, 7.04], [1.5, 1.33, 10.25], [8.33, 3.45, 10.05], [10.8, 1.33, 4.82], [3.41, 1.79, 1.08], [5.94, 11.17, 1.48], [9.69, 6.21, 1.8], [9.13, 3.56, 2.16], [8.27, 3.1, 7.45], [2.83, 8.88, 8.1], [10.92, 1.4, 1.86], [8.34, 9.8, 1.16], [9.3, 8.12, 3.76], [0.29, 7.79, 6.33], [4.5, 4.21, 0.44], [10.53, 2.43, 8.86], [2.82, 3.53, 5.58]], "Si": [[8.55, 5.05, 2.03], [9.4, 8.15, 9.84], [9.24, 3.46, 8.71], [6.41, 5.19, 4.14], [2.25, 6.99, 2.41], [3.83, 5.68, 0.26], [4.74, 5.95, 9.03]], "Ta": [[9.91, 8.29, 5.56], [4.99, 8.38, 4.02]]}}, "density": {"method": "The volume that VASP's r²SCAN+rVV10 gave after the learned potential's quench.", "known_error": "It was 4% from the measured density (root mean square) in 45 oxide glasses and dense films.", "g_per_cm3": 4.02}, "thermal_conductivity": {"method": "Calculated by the harmonic theory of Allen and Feldman, in r²SCAN+rVV10 without spin, by our plane-wave PAW DFT code. That relaxed the cell's atoms again at its volume, to 0.003 eV/Å, and found its force constants by perturbation theory, at 500 eV and Γ. They were interpolated to 4×4×4 wavevectors, with the long-ranged forces of the Born charges. A mode's diffusivity sums its couplings to the others by the heat flux, and we gave that sum's delta function a Gaussian's standard deviation of 1.2 meV, which is four spacings of the lower half of the modes. The modes have Bose–Einstein statistics, and the structure is frozen at every temperature. Anharmonicity, the long free paths of sound waves, any electrons' heat and a film's interfaces are left out.", "known_error": "It usually reads low, and it failed its check on films. For about 55 bulk oxide glasses at room temperature, it gave a median 0.8 of the measured value, and 0.65 to 1.1 for eight in ten. About a quarter of those were measured as diffusivities, which we multiplied by our own heat capacities. For 19 oxide and nitride films the median was 0.8 too, but that range was 0.5 to 1.6, and it predicted the changes between one laboratory's films no better than assuming none. In–Zn and In–Ga–Zn oxides read 0.45 to 0.75, and no oxide of Hf or Zr could be checked. Other temperatures are nearly unchecked, and the cold values can be much lower still, as Si₃N₄'s was at 100 K.", "at_300_k_w_per_m_k": 0.761, "along_x_y_and_z_at_300_k_w_per_m_k": [0.715, 0.808, 0.759], "by_temperature_w_per_m_k": {"100 K": 0.397, "150 K": 0.537, "200 K": 0.635, "250 K": 0.707, "300 K": 0.761, "400 K": 0.834, "500 K": 0.879, "600 K": 0.908}}, "dielectric_response": {"method": "Perturbation theory in r²SCAN+rVV10 by our DFT code, on a shifted 2×2×2 mesh, with the ions' part from the harmonic modes at Γ. One soft mode can dominate that part in a cell.", "known_error": "These weren't themselves checked against measurements. In 356 oxide cells both constants were a median 2% above those of a method in VASP, whose static constant erred by about 25% against measured oxides. That one was 1.6 to 1.8 times too high for five of nine films with much La or Zr, and only 0.4 to 0.6 of the four highest measured constants, those of Nb₂O₅, SrTa₂O₆, LaLuO₃ and a bismuth borate.", "electronic_dielectric_constant": 3.91, "static_dielectric_constant": 16.4, "mean_born_charges_e": {"Nb": 6.13, "O": -2.36, "Si": 4.14, "Ta": 5.61}}, "run_times": ["r²SCAN+rVV10 relaxation, perturbation theory with a field and Allen–Feldman sums in our DFT code (98 atoms): 625 s on 16 vCPUs (AMD EPYC)."]}